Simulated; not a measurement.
{"formula": "CoAl2O4", "space_group": "Fd-3m", "property": "Bader charges", "method": {"name": "r²SCAN+U (U = 2.3 eV on Co), with Bader's analysis of the density", "program": "our DFT code", "known_error": "In our tests on over 100 crystals, our DFT code's and VASP's mean charges of an element differed by 0.01 e in the median, and by about 0.3 e at most, in perchlorates, where our DFT code's match a calculation with all the electrons."}, "notes": ["A Bader charge is not an oxidation state: in a salt it's usually smaller, and in an alloy it also counts how the atoms share the space.", "Our own script averages the atoms' charges, and gives any maximum of the density on a bond between two like atoms of a non-metal or metalloid to those atoms.", "The remaining notes are on the crystal's structure and ground state.", "In our tests on oxides, the gap in r²SCAN with a U missed measured ones by 0.5 eV on average, and was about as often too wide as too narrow.", "r²SCAN+U can choose the wrong magnetic order, or give one to a crystal that really has none."], "structure": {"origin_choice": 2, "cell": {"a": 8.107}, "sites": [["Co", "8a", 0.125, 0.125, 0.125], ["Al", "16d", 0.5, 0.5, 0.5], ["O", "32e", 0.2647, 0.2647, 0.2647]], "relaxed_in": "r²SCAN+U (U = 2.3 eV on Co)", "starting_structure": "a calculated one from the Materials Project"}, "values": {"mean_charges_e": {"Co": 1.36, "Al": 2.58, "O": -1.63}, "mean_basin_volumes_Å3": {"Co": 10.7, "Al": 3.2, "O": 12.4}}, "ground_state": {"method": "r²SCAN+U", "program": "our DFT code", "energy_above_hull_meV_per_atom": 0, "magnetic_order": "antiferromagnetic"}, "run_times": {"this_property": ["Our DFT code, r²SCAN+U single point with Bader charges (14 atoms, 7×7×7 k-mesh, spin-polarised): 39 s on 4 vCPUs (AMD EPYC)."]}}